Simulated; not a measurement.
{"formula": "Ti2VGa2", "space_group": "P4/mbm", "property": "electric field gradients and quadrupole couplings", "method": {"name": "r²SCAN", "program": "dft", "known_error": "In our tests on 74 crystals, none a known magnet or with a U, 83 quadrupole couplings lay typically 10% from the measured ones, but small ones can be far off, and in four salts with nearly degenerate d orbitals Fe's Mössbauer splittings were mostly 1.6 to 3 times too large."}, "notes": ["The gradients are for atoms at rest. Vzz is the tensor's principal value of largest size. A coupling is the size of eQVzz/h, for the isotope's tabulated quadrupole moment Q (Stone, IAEA, INDC(NDS)-0833, 2021).", "The gradients are those of the magnetic state, whose order, uneven filling of the orbitals or slight distortion can give a site a gradient or an asymmetry that the structure's symmetry forbids. Where it makes a site's atoms differ, the largest is given. An NQR line leaves out the hyperfine field of that order, which would split it.", "The remaining notes are on the crystal's structure and ground state.", "r²SCAN can give a metal moments that are too large, or that the real one lacks, and can choose the wrong order."], "caution": "Some of these results are doubtful; see the notes after them.", "values": {"sites": {"Ti": {"Vzz_1e21_V_per_m2": 2.09, "asymmetry": 0.21, "isotope": "49Ti", "quadrupole_coupling_size_MHz": 12.5, "highest_NQR_line_MHz": 2.66}, "V": {"Vzz_1e21_V_per_m2": 1.63, "asymmetry": 0.0, "isotope": "51V", "quadrupole_coupling_size_MHz": 2.05, "highest_NQR_line_MHz": 0.438}, "Ga": {"Vzz_1e21_V_per_m2": -3.2, "asymmetry": 0.45, "Vzz_axis": "at right angles to c", "isotope": "69Ga", "quadrupole_coupling_size_MHz": 13.2, "highest_NQR_line_MHz": 6.83}}}, "structure": {"cell": {"a": 6.778, "c": 3.457}, "sites": [["Ti", "4g", 0.1736, 0.6736, 0], ["V", "2b", 0, 0, 0.5], ["Ga", "4h", 0.3713, 0.8713, 0.5]], "relaxed_in": "r²SCAN", "starting_structure": "a calculated one from the Alexandria database"}, "ground_state": {"method": "r²SCAN", "program": "dft", "energy_above_hull_meV_per_atom": 31, "magnetic_order": "antiferromagnetic"}, "notes_on_the_results": {"notes": ["By Löwdin's projections, Ga's p orbital along the axis of Vzz holds 1.01 electrons, and the two across it 0.87 each on average. These counts move charge from anions to cations, so they compare only between sites with like neighbours, and to about 0.03 electron. In our tests an imbalance of under 0.2 electron followed the gradient poorly.", "At Ti and V, a coarser mesh of k-points may change the gradient by up to a quarter, or by 0.04 × 10²¹ V/m² where it is small."]}, "run_times": {"this_property": ["r²SCAN single point with electric field gradients, 2 runs (20 atoms, spin-polarised): 25 s (288 k-points) and 50 s (588 k-points) on 16 vCPUs (Intel Xeon).", "r²SCAN single point (20 atoms, 288 k-points, spin-polarised): 24 s on 16 vCPUs (AMD EPYC).", "Together these used 26 vCPU-minutes."]}}